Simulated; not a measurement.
{"formula": "C4H6CdClN2O4P", "space_group": "P-1", "property": "dielectric response", "method": {"name": "r²SCAN perturbation theory for the field, and r²SCAN+rVV10 finite displacements for the vibrations, at 0 K", "program": "dft"}, "notes": ["Any group that turns in the real crystal, and would add to the static permittivity, is held here in one orientation.", "The indices and the reflectance, at normal incidence, hold well below the gap and above the vibrations, and the polarisability is by Clausius and Mossotti's relation. A single permittivity is a mean over directions, and the single index and the reflectance follow from the mean electronic permittivity. The principal indices are listed lowest first, and the birefringence is their spread.", "Tensors have x along a and y in the plane of a and b, and a Born tensor is that of the atom at its site's listed position, with a row for each direction of the field. An element's sites are numbered in the structure's order.", "The listed frequencies are harmonic, at Γ and transverse, with each degenerate set given once. Stability away from Γ wasn't calculated.", "The remaining notes are on the crystal's structure and ground state.", "The gap in r²SCAN+rVV10 is typically 20 to 30% too narrow, by our tests."], "caution": "Some of these results are doubtful; see the notes after them.", "values": {"static_permittivity": 5.09, "electronic_permittivity": 2.98, "ionic_permittivity": 2.11, "refractive_index": 1.73, "principal_refractive_indices": [1.613, 1.752, 1.809], "birefringence": 0.197, "reflectance_below_the_gap": 0.071, "electronic_polarisability_Å3_per_formula_unit": 19.4, "static_permittivity_tensor": [[5.18, -0.18, -0.24], [-0.18, 5.09, 0.42], [-0.24, 0.42, 5.0]], "electronic_permittivity_tensor": [[3.0, -0.01, 0.24], [-0.01, 3.13, 0.2], [0.24, 0.2, 2.82]], "born_charges_e": [{"site": "Cd", "mean": 2.46, "tensor": [[2.58, -0.18, -0.07], [-0.2, 2.52, -0.2], [0.11, -0.02, 2.29]]}, {"site": "C1", "mean": 0.1, "tensor": [[0.28, -0.48, -0.07], [0.21, -0.17, -0.06], [0.18, -0.46, 0.18]]}, {"site": "C2", "mean": -0.01, "tensor": [[0.28, -0.49, -0.13], [0.31, -0.37, 0], [0.12, -0.41, 0.07]]}, {"site": "C3", "mean": -0.23, "tensor": [[-0.46, 0.48, -0.08], [-0.32, -0.16, -0.2], [-0.35, 0.27, -0.08]]}, {"site": "C4", "mean": 0.1, "tensor": [[-0.17, 0.48, -0.11], [-0.28, 0.41, -0.3], [-0.35, 0.22, 0.05]]}, {"site": "P", "mean": 3.21, "tensor": [[3.21, -0.09, 0.06], [0.07, 3.21, 0.12], [-0.15, 0.07, 3.21]]}, {"site": "O1", "mean": -1.23, "tensor": [[-1.42, -0.03, -0.09], [0.03, -0.85, -0.25], [0.18, -0.19, -1.43]]}, {"site": "O2", "mean": -1.71, "tensor": [[-2.41, -0.14, -0.02], [-0.38, -1.17, 0.02], [0.09, 0.05, -1.57]]}, {"site": "O3", "mean": -1.73, "tensor": [[-1.59, 0.36, -0.32], [0.39, -2.15, 0.1], [-0.39, -0.1, -1.44]]}, {"site": "O4", "mean": -1.62, "tensor": [[-1.57, -0.08, 0.35], [-0.02, -0.95, -0.06], [0.8, 0.11, -2.32]]}, {"site": "N1", "mean": -0.46, "tensor": [[-0.34, 0.23, 0.19], [0.31, -0.75, 0.09], [0.2, 0, -0.3]]}, {"site": "N2", "mean": -0.43, "tensor": [[-0.36, 0.25, 0.1], [0.25, -0.6, 0.19], [0.14, 0.09, -0.32]]}, {"site": "H1", "mean": 0.63, "tensor": [[0.65, 0, 0.54], [0.03, 0.29, 0], [0.4, -0.07, 0.96]]}, {"site": "H2", "mean": 0.64, "tensor": [[0.27, -0.02, -0.07], [0.02, 0.88, 0.47], [-0.03, 0.49, 0.76]]}, {"site": "H3", "mean": 0.16, "tensor": [[0.14, -0.03, -0.01], [-0.11, 0.23, -0.03], [0, -0.03, 0.11]]}, {"site": "H4", "mean": 0.16, "tensor": [[0.15, 0, 0.03], [-0.05, 0.12, -0.05], [0.03, -0.02, 0.2]]}, {"site": "H5", "mean": 0.9, "tensor": [[1.65, -0.01, -0.4], [-0.13, 0.35, 0.04], [-0.94, -0.03, 0.71]]}, {"site": "H6", "mean": 0.21, "tensor": [[0.23, -0.05, 0.05], [0.04, 0.25, 0.09], [0.04, 0.05, 0.14]]}, {"site": "Cl", "mean": -1.14, "tensor": [[-1.13, -0.2, 0.05], [-0.19, -1.09, 0.04], [-0.08, -0.01, -1.21]]}], "infrared_active_frequencies_cm-1": [89, 97, 116, 119, 128, 135, 156, 167, 178, 190, 202, 208, 219, 245, 275, 314, 352, 401, 425, 442, 519, 541, 554, 604, 673, 707, 766, 782, 785, 900, 957, 996, 1025, 1047, 1057, 1070, 1089, 1149, 1198, 1204, 1250, 1306, 1400, 1428, 1491, 1554, 1622, 1651, 2456, 3173, 3186, 3198, 3421, 3469], "permittivity_that_each_adds": [0.04, 0.06, 0.1, 0.09, 0.27, 0.14, 0.04, 0.31, 0.07, 0.02, 0.16, 0.11, 0.08, 0.01, 0.01, 0.04, 0.05, 0.01, 0.0, 0.06, 0.02, 0.01, 0.03, 0.08, 0.0, 0.02, 0.01, 0.01, 0.0, 0.0, 0.03, 0.0, 0.0, 0.02, 0.01, 0.03, 0.01, 0.05, 0.0, 0.0, 0.0, 0.0, 0.01, 0.0, 0.0, 0.0, 0.0, 0.0, 0.06, 0.0, 0.0, 0.0, 0.01, 0.02], "other_optical_frequencies_cm-1": [42, 49, 92, 105, 117, 122, 125, 126, 141, 160, 179, 183, 189, 196, 211, 228, 247, 274, 311, 368, 387, 418, 455, 513, 539, 574, 621, 673, 699, 765, 782, 784, 897, 958, 994, 1027, 1057, 1068, 1080, 1087, 1148, 1198, 1204, 1258, 1305, 1390, 1427, 1491, 1555, 1622, 1651, 2443, 3173, 3188, 3198, 3430, 3450], "highest_polar_longitudinal_frequency_cm-1": 3497}, "structure": {"cell": {"a": 5.633, "b": 6.894, "c": 11.432, "alpha": 78.14, "beta": 76.51, "gamma": 72.62}, "sites": [["Cd", "2i", 0.0014, 0.4657, 0.1793], ["C", "2i", 0.3172, 0.0641, 0.74], ["C", "2i", 0.3094, 0.9882, 0.1395], ["C", "2i", 0.4823, 0.1131, 0.2611], ["C", "2i", 0.4923, 0.1885, 0.8599], ["P", "2i", 0.4611, 0.3178, 0.3444], ["O", "2i", 0.0825, 0.7863, 0.4516], ["O", "2i", 0.2759, 0.6617, 0.6649], ["O", "2i", 0.2666, 0.5023, 0.2945], ["O", "2i", 0.3668, 0.2422, 0.4807], ["N", "2i", 0.3049, 0.2139, 0.8004], ["N", "2i", 0.2977, 0.1383, 0.1993], ["H", "2i", 0.1675, 0.7499, 0.5218], ["H", "2i", 0.1675, 0.6799, 0.3992], ["H", "2i", 0.1606, 0.0109, 0.0888], ["H", "2i", 0.164, 0.0817, 0.6932], ["H", "2i", 0.1815, 0.2329, 0.5036], ["H", "2i", 0.483, 0.3096, 0.9093], ["Cl", "2i", 0.1919, 0.6619, 0.9723]], "relaxed_in": "r²SCAN+rVV10", "starting_structure": "a measured one from the Crystallography Open Database"}, "ground_state": {"method": "r²SCAN+rVV10", "program": "dft", "energy_above_hull_meV_per_atom": 207, "magnetic_order": "none"}, "notes_on_the_results": {"notes": ["Light that passes straight through the layers has indices of 1.725 and 1.766, which differ by 0.042.", "For a field straight across the layers the static permittivity is 5.00. Of the 2.11 that the ions add to the mean permittivity, 0.31 comes from the vibration at 167 cm⁻¹ (kinetic energy 47% Cl, 25% Cd and 19% O) and 0.27 from that at 128 cm⁻¹ (50% O, 21% Cl and 14% Cd). The polar vibrations' mean frequency, weighted by what each adds and taken over inverse squares, is 178 cm⁻¹. That leaves out those under 116 cm⁻¹, which together add only 0.10.", "The lowest optical vibration's kinetic energy is 42% Cd, 30% O and 11% P, and the highest one's 92% H.", "A proton lies in a short hydrogen bond, which harmonic vibrations describe poorly.", "The structure's symmetry forbids piezoelectricity."], "on_the_method": {"known_error": "In our tests against measurements, in r²SCAN, electronic permittivities of main-group and closed-shell compounds were typically 4% too high (65 crystals), and static ones under 20 were 4% off (85, mostly measured at room temperature), but no tested crystal was molecular or hydrogen-bonded."}}, "run_times": {"this_property": ["r²SCAN+rVV10 finite-difference Γ-point phonons with their ground state (38 atoms, 24 k-points): 5.0 min on 16 vCPUs (AMD EPYC).", "r²SCAN DFPT permittivity and Born charges with their ground state (38 atoms, 24 k-points, further k-points of its own for the field's response): 42 s on 16 vCPUs (Intel Xeon).", "Together these used 92 vCPU-minutes."]}}